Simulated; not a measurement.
{"formula": "Ba3Ca2Si2N6", "space_group": "C2/c", "property": "Seebeck coefficient against doping and temperature", "of": {"carriers": "holes"}, "method": {"name": "Boltzmann equation at a constant relaxation time, on HSE06's bands with spin–orbit coupling, as our own script fitted them to its levels and r²SCAN's", "program": "The DFT code and BoltzTraP2 26.3.1", "known_error": "In our only tests with gaps over 1 eV in r²SCAN, on three oxides and TiCoSb, whose gaps reach 2.2 eV, it fell short of all 14 measured coefficients, typically by a third. Our checks add no k-points between the lines that a note describes, so a value can occasionally be off by several times what they show, above all where many bands cross near an edge, as in a supercell."}, "notes": ["Each mass is that of one parabolic band with as many holes and the same conductivity or Seebeck coefficient.", "The values without an axis are for grains of all orientations side by side. In so low a symmetry the axes are the conductivity's principal ones, which are found anew at each doping and temperature.", "While one sign of carrier conducts, the coefficient depends on how the relaxation time changes with energy, and not on its length. The second set of values has scattering in proportion to the density of states, which in doped crystals missed measurements by more, nearly always falling short, and sometimes had the wrong sign.", "The highest power factor is sought among the dopings of 10¹⁷ to 10²¹ per cm³ that give the coefficient the carriers' own sign, and leave the Fermi level within 0.5 eV of the gap.", "Doping only moves the Fermi level in the static crystal's bands, which is crude at 10²¹ per cm³. Phonon drag and polarons are left out, and whether the crystal can be so doped or so heated isn't calculated.", "The remaining notes are on the crystal's structure and ground state.", "The gap in r²SCAN is typically 20 to 30% too narrow, by our tests."], "structure": {"cell": {"a": 10.06, "b": 6.833, "c": 13.288, "beta": 101.51}, "sites": [["Ba", "4e", 0, 0.0964, 0.25], ["Ba", "8f", 0.0599, 0.2373, 0.9923], ["Ca", "8f", 0.152, 0.4406, 0.7174], ["Si", "8f", 0.221, 0.3511, 0.4205], ["N", "8f", 0.0637, 0.4535, 0.3707], ["N", "8f", 0.1671, 0.1036, 0.6613], ["N", "8f", 0.2126, 0.0908, 0.4461]], "relaxed_in": "r²SCAN", "starting_structure": "a calculated one from the Materials Project"}, "values": {"net_doping_per_cm3": [1e+18, 1e+19, 1e+20, 1e+21], "seebeck_coefficient_microvolt_per_K": {"300 K": [596, 398, 206, 68], "600 K": [689, 491, 295, 120], "900 K": [741, 543, 346, 158]}, "seebeck_coefficient_with_scattering_by_density_of_states_microvolt_per_K": {"300 K": [552, 354, 160, -11], "600 K": [627, 429, 232, 49], "900 K": [680, 482, 285, 97]}, "seebeck_coefficient_by_axis_microvolt_per_K": {"best conducting": {"300 K": [592, 395, 203, 62], "600 K": [680, 482, 286, 106], "900 K": [726, 528, 330, 139]}, "second": {"300 K": [598, 400, 209, 73], "600 K": [694, 496, 301, 127], "900 K": [749, 551, 354, 167]}, "third": {"300 K": [612, 414, 218, 93], "600 K": [731, 533, 339, 178], "900 K": [794, 596, 399, 212]}}, "conductivity_over_relaxation_time_1e18_per_ohm_m_s": {"300 K": [0.016, 0.16, 1.6, 11], "600 K": [0.011, 0.11, 1.1, 8.2], "900 K": [0.008, 0.08, 0.78, 6.4]}, "conductivity_over_relaxation_time_by_axis_1e18_per_ohm_m_s": {"best conducting": {"300 K": [0.031, 0.31, 3.0, 19], "600 K": [0.021, 0.2, 2.0, 14], "900 K": [0.014, 0.14, 1.3, 10]}, "second": {"300 K": [0.015, 0.15, 1.4, 10], "600 K": [0.011, 0.11, 1.0, 8.0], "900 K": [0.0077, 0.077, 0.76, 6.3]}, "third": {"300 K": [0.0036, 0.036, 0.36, 2.7], "600 K": [0.0031, 0.03, 0.3, 2.7], "900 K": [0.0027, 0.027, 0.27, 2.5]}}, "fermi_level_below_the_valence_band_top_eV": {"300 K": [-0.12, -0.06, 0.01, 0.12], "600 K": [-0.3, -0.18, -0.06, 0.09], "900 K": [-0.51, -0.34, -0.15, 0.05]}, "conductivity_mass_in_electron_masses": {"300 K": [1.7, 1.7, 1.8, 2.6], "600 K": [2.5, 2.5, 2.6, 3.4], "900 K": [3.5, 3.5, 3.6, 4.4]}, "seebeck_mass_in_electron_masses": {"300 K": [2.2, 2.2, 2.2, 2.3], "600 K": [2.3, 2.3, 2.3, 2.3], "900 K": [2.3, 2.3, 2.3, 2.2]}, "highest_power_factor_over_relaxation_time_1e10_W_per_m_K2_s": {"300 K": 7.2, "600 K": 14, "900 K": 16}, "doping_at_that_power_factor_per_cm3": {"300 K": 2e+20, "600 K": 5e+20, "900 K": 7e+20}, "seebeck_coefficient_at_that_power_factor_microvolt_per_K": {"300 K": 154, "600 K": 174, "900 K": 185}, "gap_of_these_bands_eV": 2.63}, "ground_state": {"method": "r²SCAN", "program": "dft", "energy_above_hull_meV_per_atom": 0, "magnetic_order": "none"}, "notes_on_the_results": {"notes": ["The bands are r²SCAN's, corrected by a fit to HSE06's own levels at 34 k-points. Near the edges the fit misses a point that is left out of it by about 4 meV, on average.", "The bands have a gap of 2.63 eV, against a gap of 1.99 eV in r²SCAN with spin–orbit coupling.", "The sums count the calculated bands' states within 1.2 eV of the band edges, with BoltzTraP2's limit on the Fermi function's argument (fd._FD_XMAX) set to 60. For the second set, our script finds the mean squared velocity at each energy in bins of 0.005 meV, on up to eight randomly shifted k-meshes.", "BoltzTraP2 interpolated the bands from 1,038 k-points that symmetry leaves distinct, and misses further points near the edges by about 1 meV. The crystal's lattice planes lie up to 13.0 Å apart, so each k-point near a band edge was put on a line of 16 across the zone, at right angles to those planes. As a check, the sums were repeated with lines of half as many, and with a Fourier series that is smoother from one line to the next, each time with other random shifts. That changes the given tables of Seebeck coefficients and conductivities by 2% or less, with a coefficient's size taken as at least 86 μV/K and at most 500."]}, "run_times": {"this_property": ["r²SCAN+SOC single point with band energies, 17 runs (26 atoms, 24 k-points): from 21 s (bands at 4 k-points) to 4.5 min (bands at 81 k-points) on 16 vCPUs, summing to 33 min.", "Gaussian-process model of a hybrid's correction to the bands, 3 runs: 1 to 2 s each on 4 vCPUs, summing to 4 s.", "HSE06+SOC single point with band energies, 3 runs (26 atoms, 9 k-points, light settings): from 2.1 min to 2.6 min (both of those: bands at 9 k-points) on 32 vCPUs (AMD EPYC), summing to 7.2 min.", "BoltzTraP2, band interpolation and Boltzmann transport, 3 runs (26 atoms, 19 bands): from 25 s (526 irreducible k-points) to 43 s (1,038 irreducible k-points) on 4 vCPUs (AMD EPYC), summing to 96 s.", "Together these used 13 vCPU-hours."]}}